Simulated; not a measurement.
{"formula": "LiGdCl4", "space_group": "I4_1/a", "property": "surface energy and band edges", "of": {"face": "(0 0 1)", "termination": "2 Cl, with LiGd at 1.05 Å beneath it as cut"}, "method": {"name": "r²SCAN on a slab, with HSE06 for the band edges that are marked so", "program": "dft", "known_error": "Magnets with a gap are untested, and on ten faces of other crystals ionisation energies were on average 0.8 eV too low in r²SCAN and 0.4 eV off in HSE06, and up to 1.7 and 1.1 too low."}, "notes": ["The slab was started in the crystal's magnetic order, and no other was tried at the face.", "The band edges are the crystal's own, and leave out the face's states in the gap.", "The moments are sizes, for each element's outermost atoms, however deep those lie. Each is within a sphere whose radius is about 0.4 of its atom's shortest bond, so a change in that bond at the face changes the value by that alone.", "The cut breaks 9.6 Gd–Cl (2.87 Å) bonds per nm², for the two new faces together.", "The slab's atoms weren't shaken in DFT, so any distortion that orders the orbitals at the face may have been missed. In our tests with a U on six faces whose ions have a choice of orbitals, shaking lowered two surface energies, by 12 and 23%.", "The slab is bare and stoichiometric. A learned potential (PET-OMat, with Tb for Gd) chose its cut and starting positions, from which r²SCAN relaxed it, with its middle held. A reconstruction may have been missed.", "The remaining notes are on the crystal's structure and ground state.", "The gap of a halide in r²SCAN is typically 25 to 35% too narrow, by our tests.", "r²SCAN can choose the wrong magnetic order, or give one to a crystal that really has none."], "caution": "The crystal's structure or ground state is in some doubt; see the notes after the results.", "structure": {"origin_choice": 2, "cell": {"a": 6.465, "c": 13.201}, "sites": [["Li", "4a", 0, 0.25, 0.125], ["Gd", "4b", 0, 0.25, 0.625], ["Cl", "16f", 0.1702, 0.0322, 0.7952]], "relaxed_in": "r²SCAN", "starting_structure": "a measured one from the Crystallography Open Database", "slab": {"atoms": 36, "thickness_A": 19.8, "surface_cell": {"a": 6.47, "b": 6.47, "gamma": 90.0}}}, "values": {"surface_energy_J_per_m2": 0.26, "ionisation_energy_eV": 8.35, "electron_affinity_eV": 4.79, "ionisation_energy_hse06_eV": 8.96, "electron_affinity_hse06_eV": 3.16, "gap_at_face_eV": 3.39, "filled_surface_states_above_valence_top_eV": 0.17, "tensile_surface_stress_averaged_over_directions_N_per_m": 0.7, "outer_atoms_move_out_from_slab_middle_A": {"Cl": 0.18}, "moment_within_spheres_of_topmost_atoms_μB": {"Gd": 6.94}, "their_moment_within_spheres_in_the_crystal_μB": {"Gd": 6.97}}, "ground_state": {"method": "r²SCAN", "program": "dft", "energy_above_hull_meV_per_atom": 1, "magnetic_order": "ferromagnetic", "kind_of_order_is_decided_in_this_method": false}, "notes_on_the_results": {"notes": ["The remaining notes are on the crystal's structure and ground state.", "Learned potentials relaxed some other structures of this formula and put them higher, and DFT didn't calculate them, so one may still be lower.", "The magnetic order is undecided, since the lowest states are too close to rank with confidence."]}, "run_times": {"this_property": ["The learned potential PET-OMat, first guess at the structure, which DFT may not use (12 atoms): 10 s on 4 vCPUs (AMD EPYC).", "The learned potential PET-OMat, screening and relaxations of candidate slabs, 4 runs (at most 96 atoms): from 37 s (1 face) to 6.3 min (12 faces) on 16 vCPUs (AMD EPYC), summing to 12 min.", "r²SCAN relaxation in a fixed cell, 10 runs (spin-polarised, cell with vacuum): from 21 s (24 atoms, 9 k-points, 4 steps) to 82 s (72 atoms, 4 k-points, 6 steps) on 16 vCPUs (AMD EPYC), summing to 8.3 min.", "r²SCAN single point, 14 runs (spin-polarised): from 12 s (24 atoms, 30 k-points) to 64 s (60 atoms, 9 k-points, cell with vacuum) on 16 vCPUs (AMD EPYC), summing to 7.6 min.", "r²SCAN single point, 5 runs (spin-polarised): from 16 s (12 atoms, 4×4×4 k-mesh) to 35 s (24 atoms, 4 k-points, cell with vacuum) on 4 vCPUs (AMD EPYC), summing to 2.3 min.", "r²SCAN single point with band energies, 5 runs (spin-polarised, cell with vacuum): from 60 s (36 atoms, 12 k-points, bands at 20 k-points) to 2.3 min (72 atoms, 6 k-points, bands at 17 k-points) on 16 vCPUs (AMD EPYC), summing to 8.0 min.", "r²SCAN single point with band energies, 2 runs (12 atoms, bands at 1 k-point, spin-polarised): 11 s (16 k-points) and 12 s (32 k-points) on 4 vCPUs (AMD EPYC).", "HSE06 single point with band energies (12 atoms, 16 k-points, bands at 3 k-points, spin-polarised): 19 s on 16 vCPUs (AMD EPYC).", "HSE06 single point, 5 runs (spin-polarised, cell with vacuum): from 45 s (24 atoms, 4 k-points) to 1.9 min (36 atoms, 4 k-points) on 16 vCPUs (AMD EPYC), summing to 6.6 min.", "Together these used 12 vCPU-hours.", "These runs were for 5 cuts of its faces together."]}}